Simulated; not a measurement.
{"formula": "Ga4TiO8", "space_group": "C2/m", "property": "point defect", "of": {"defect": "F on O's site", "site": ["O", "4i", 0.1657, 0, 0.2202]}, "method": {"name": "HSE06 supercell at one k-point, with the atoms held where r²SCAN left them after a search in PBEsol, and corrected for its size", "program": "VASP 6.6.1, with our DFT code for the band gap and the permittivities, and pydefect 0.10.1 for the correction"}, "notes": ["Only the nearest neighbours are listed, so longer bonds may be left out.", "In such a compound of Ti, HSE06's gap may be too wide as well as too narrow, and the levels' depths err with it.", "The remaining notes are on the crystal's structure and ground state.", "The gap in r²SCAN is typically 20 to 30% too narrow, by our tests."], "caution": "Some of these results are doubtful; see the notes after them.", "structure": {"cell": {"a": 12.234, "b": 3.023, "c": 9.495, "beta": 124.29}, "sites": [["Ga", "4i", 0.2402, 0, 0.6362], ["Ga", "4i", 0.4642, 0, 0.2877], ["Ti", "2a", 0, 0, 0], ["O", "4i", 0.1076, 0, 0.6891], ["O", "4i", 0.1657, 0, 0.2202], ["O", "4i", 0.3547, 0, 0.5406], ["O", "4i", 0.4428, 0, 0.0794]], "relaxed_in": "r²SCAN", "starting_structure": "a calculated one from the Materials Project"}, "values": {"host_band_gap_eV": 4.26, "stable_charges": null, "transition_levels": [{"charges": "+1/0", "above_valence_band_eV": null, "below_conduction_band_eV": null}]}, "ground_state": {"method": "r²SCAN", "program": "our DFT code", "energy_above_hull_meV_per_atom": 5, "magnetic_order": "none"}, "notes_on_the_results": {"notes": ["Charges from +1 to −1 were calculated, in a supercell of 65 atoms whose images lie 9.5 Å apart. There, at one mean-value k-point, away from Γ, VASP relaxed twelve defect structures with PBEsol, and then, with r²SCAN, the best at each charge that the defect held. A relaxation stops, often at its first step in the second functional, once it is predicted to gain under 4 meV more in the first or 8 meV in the second, and that gain is counted. One that runs out of steps may have up to 50 meV left. The size correction (after Kumagai and Oba) uses a static permittivity of 10 to 79 by axis. Of three sites it is on the one that is lowest at a charge of +1, by 0.27 and 0.72 eV in PBEsol. Its other charges were started only there, and on another site its levels may differ. Of the four sites that O has, only three were calculated.", "VASP then ran HSE06 on two of the defect's structures and on the perfect cell, with the atoms held. Those are the states that were stable in r²SCAN or might become so, and the hybrid hasn't tested any other charge. The valence-band top is the perfect cell's highest level, moved by r²SCAN's step from its k-point to the true top, and the gap of 4.3 eV is HSE06's by our DFT code.", "The study in r²SCAN has these doubts. An electron traps itself beside it by 0.68 eV, and in the perfect crystal by 0.54 eV, so the defect hardly binds it, and the energy and levels at a charge of 0 aren't counted. The hybrid ran only on its structures, so a level beside a charge of 0 isn't settled here either.", "As the Fermi level rises through the gap, the defect's charge seems to go from +1 to 0. (+1/0) isn't settled, and came out 3.71 eV above the valence-band top and 0.55 eV below the conduction-band bottom. No negative state was found to be stable in the gap (but no starting structure put a second electron into the first one's distortion).", "Counting from the valence-band top, the study from r²SCAN's energies, in the same gap, has (+1/0) at 3.58 eV. That study's energy at a charge of 0 isn't plain r²SCAN's, whose self-interaction tends to spread a carrier. The trapped electron's energy is taken from its orbital, as calculated in the same structure without that carrier. Not all of that study's levels are settled.", "At a charge of +1, it has 2 Ga at 2.04 Å and 1 Ti at 2.14 Å, where O had 2 Ga at 1.92 Å and 1 Ti at 1.92 Å. At a charge of 0, with one unpaired electron and 79% of the atoms' spin on one Ti, it has 2 Ga at 2.05 Å and 1 Ti at 2.11 Å, where O had 2 Ga at 1.92 Å and 1 Ti at 1.92 Å.", "With self-interaction taken out, the study in r²SCAN traps an electron 0.68 eV from the conduction-band bottom, at a charge of 0. Methods can differ by half an eV or more on such a carrier, even on one structure.", "At a charge of −1 the extra electrons spread widely from each of the search's usual starting structures that settled in PBEsol, whose conduction band lies too low. So four distorted starting structures were relaxed again at a k-point where that band lies 0.05 eV higher. None gave a settled structure with those electrons localised in the gap. A DX centre isn't ruled out."], "on_the_method": {"known_error": "Twenty donors' levels were 0.13 eV from measured ones on average, but the eight deeper than 0.1 eV were 0.3 off and the worst 1.2."}}, "run_times": {"this_property": ["Our DFT code, r²SCAN single point (13 atoms, 81 k-points): 9 s on 4 vCPUs (AMD EPYC).", "Our DFT code, HSE06 single point with band energies (13 atoms, 81 k-points, bands at 1 k-point): 51 s on 16 vCPUs (AMD EPYC).", "Our DFT code, r²SCAN single point with band energies (13 atoms, 135 k-points, bands at 4 k-points): 10 s on 4 vCPUs (AMD EPYC).", "Our DFT code, r²SCAN DFPT Γ-point phonons, permittivity and Born charges with their ground state (13 atoms, 81 k-points, further k-points of its own for the field's response): 31 s on 16 vCPUs (AMD EPYC).", "Our DFT code, r²SCAN DFPT Γ-point phonons with their ground state (13 atoms, 240 k-points): 30 s on 16 vCPUs (AMD EPYC).", "pydefect, finite-size charge corrections, 15 runs: 2 to 3 s each on 4 vCPUs (AMD EPYC), summing to 44 s.", "Its runs, timed or not, include those on the perfect crystal, and the semilocal search for the defect's structures."]}}